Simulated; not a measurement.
{"formula": "Ti5MnCo4", "space_group": "P4/mmm", "property": "magnetic moments under pressure", "method": {"name": "r²SCAN, from cells of slightly less and more volume with the shape and atoms relaxed, at 0 K", "program": "dft", "known_error": "In our tests of r²SCAN on three strongly magnetic metals, the net moment's fall with pressure was within 12% of the measured one in two of them, but three times too small in YFe₂, and in 29 crystals whose d ln m/d ln V was 1 or more, another meta-GGA found no magnetic order in half, and typically differed by a factor of two in the rest."}, "notes": ["The remaining notes are on the crystal's structure and ground state.", "r²SCAN can give a metal moments that are too large, or that the real one lacks, and can choose the wrong order."], "caution": "The crystal's structure or ground state is in some doubt; see the notes after the results.", "values": {"log_moment_slope_with_log_volume": 2.68, "hydrostatic_bulk_modulus_GPa": 167}, "structure": {"cell": {"a": 2.979, "c": 14.892}, "sites": [["Ti", "1a", 0, 0, 0], ["Ti", "2g", 0, 0, 0.2016], ["Ti", "2g", 0, 0, 0.404], ["Mn", "1d", 0.5, 0.5, 0.5], ["Co", "2h", 0.5, 0.5, 0.1007], ["Co", "2h", 0.5, 0.5, 0.2993]], "relaxed_in": "r²SCAN", "starting_structure": "a calculated one from the Alexandria database"}, "ground_state": {"method": "r²SCAN", "program": "dft", "energy_above_hull_meV_per_atom": 0, "magnetic_order": "ferromagnetic", "kind_of_order_is_decided_in_this_method": false}, "notes_on_the_results": {"notes": ["With 2% less and more volume (steps of 0.02 in ln V), and the shape and atoms relaxed, in the same magnetic order, the pressure changes by +3.49 and −3.18 GPa, which is a bulk modulus of 167 GPa. Each 1% of volume changes a by 0.32% and c by 0.35%.", "The integral of the spin density's size, which is 0.78 μB per atom, changes by −5.03% when squeezed and by +5.69% when stretched, so d ln m/d ln V is 2.68. The net moment changes by −0.002 and +0.002 μB per formula unit.", "The remaining notes are on the crystal's structure and ground state.", "The magnetic order is undecided, since the lowest states are too close to rank with confidence."]}, "run_times": {"this_property": ["r²SCAN relaxation in a fixed cell, 5 runs (10 atoms, 676 k-points, spin-polarised): from 18 s (1 step) to 35 s (4 steps) on 16 vCPUs (AMD EPYC), summing to 2.2 min."]}}